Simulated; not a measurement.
{"formula": "CePmO2I2", "space_group": "P4mm", "property": "magnetic ground state among collinear orders", "method": {"name": "r²SCAN+rVV10", "program": "our DFT code", "known_error": "On compounds of Ce, Yb and the actinides in our tests, it told rightly whether a magnet has a net moment or is an antiferromagnet in 29 of 41, and gave moments to 30 of 43 that have no magnetic order. Its competing phases and elements may have used any of our builds. Put on one zero, their energies agreed within 0.13 meV per atom in nine of ten, but about one magnetic run in fifty ended in another state."}, "notes": ["The moments are spins alone, and a site's is that within a sphere whose radius is about 0.4 of its atom's shortest bond.", "Pm is calculated as trivalent, with its 4f electrons held in the core, so their moment and levels are left out. Its PAW file is pslibrary's, regenerated with an added f projector that was set by agreement with VASP.", "r²SCAN leaves the 4f electron of trivalent Ce at the Fermi level, which can make an insulator a metal. A partly filled 4f shell has several states in r²SCAN, and a calculation can end in one that is up to 0.1 eV per atom above the lowest.", "The ground state leaves out spin–orbit coupling, which may narrow its gap.", "Beside the open 4f shell of trivalent Ce, Eu or Yb, the gap in r²SCAN+rVV10 usually opens at the 4f levels, and was 4 to 8 times too narrow in our tests on five oxides.", "The moment on Ce is the spin alone, without the orbital moment, which opposes the spin and is usually larger."], "caution": "Some of these results are doubtful; see the notes after them.", "values": {"magnetic_order_without_the_4f_moments_of_Pm": "ferromagnetic", "kind_of_order_is_decided_in_this_method": false, "net_moment_without_the_4f_moments_of_Pm_μB_per_formula_unit": 1.0, "magnetisation_without_the_4f_moments_of_Pm_T": 0.077, "site_moments_without_the_4f_moments_of_Pm_μB": {"Ce": 0.93}, "list_of_orders_from_another_structure_or_filling": [{"order": "spins opposed in half of the Ce–Ce pairs at 4.06 Å and none at 9.20 Å", "energy_meV_per_magnetic_atom": -223}, {"order": "spins opposed in half of the Ce–Ce pairs at 4.06 Å and all at 9.20 Å", "energy_meV_per_magnetic_atom": -223}, {"order": "spins opposed in all of the Ce–Ce pairs at 4.06 Å and all at 9.20 Å", "energy_meV_per_magnetic_atom": -147}, {"order": "parallel spins", "energy_meV_per_magnetic_atom": 0}]}, "structure": {"cell": {"a": 4.071, "c": 9.164}, "sites": [["Ce", "1a", 0, 0, 0], ["Pm", "1b", 0.5, 0.5, 0.2529], ["O", "2c", 0.5, 0, 0.1287], ["I", "1a", 0, 0, 0.4558], ["I", "1b", 0.5, 0.5, 0.7952]], "relaxed_in": "r²SCAN+rVV10", "starting_structure": "a calculated one from the Open Quantum Materials Database"}, "ground_state": {"method": "r²SCAN+rVV10", "program": "our DFT code", "energy_above_hull_meV_per_atom": 2}, "notes_on_the_results": {"notes": ["The values with spin–orbit coupling rest on a further run, with no atom moved and the spins started along c. All the others leave it out. That run, and the one without it on the same k-points, are VASP's in r²SCAN, since our DFT code can't add it with our PAW files that hold 4f electrons in the core. VASP's hold them there too. A small change in Ce's spin doesn't show that the coupling matters little.", "By their coarse meshes of k-points, the list's energies can be several meV off.", "The magnetic order is undecided, since the lowest states are too close to rank with confidence. One of them has opposed spins and no net moment, and the values are for another.", "This is the lowest state found from seven collinear starts. The list's distances and energies, per Ce, are from rougher runs with fewer k-points, on the structure to which parallel spins first relaxed. With the two compared states relaxed and with the full k-points, the best other state lies 0.2 meV per Ce higher. The gap depends on the order: in r²SCAN+rVV10 and on the same k-points, another state, with opposed spins and no net moment, has a gap that is 0.15 eV wider. The list leaves out further states, from 0.0 up. In the list, the state at 0 is a metal.", "Parallel spins gain 224 meV per Ce by a distortion that changes the crystal's symmetry, to which an opposed order led, and the comparison allows for that. Much of that gain may come from another filling of the f orbitals, and not from the atoms' moves.", "The list is from before parallel spins gained 224 meV per Ce, so its differences hold much of that gain, and aren't couplings of the spins.", "A further run in VASP shows that spin–orbit coupling may open, close or invert a gap in the ground state."]}}